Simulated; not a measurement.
{"formula": "AgZrO(AsO4)", "space_group": "C2/c", "property": "band gap", "method": {"name": "HSE06, without phonons or spin–orbit coupling, but for the values that name the coupling", "program": "dft", "known_error": "In our tests on nine compounds of Cu with an early transition metal, HSE06 was usually too wide, by 0.3 eV on average, and in two such oxides of Ag it was within 0.25."}, "values": {"band_gap_eV": 3.85, "gap_type": "direct", "valence_top_at": "Γ", "conduction_bottom_at": "Γ", "least_direct_gap_eV": 3.85, "band_gap_with_spin_orbit_eV": 3.8}, "structure": {"cell": {"a": 7.191, "b": 9.022, "c": 7.657, "beta": 115.51}, "sites": [["Ag", "4e", 0, 0.3226, 0.25], ["Zr", "4a", 0, 0, 0], ["As", "4e", 0, 0.6751, 0.25], ["O", "4e", 0, 0.0717, 0.25], ["O", "8f", 0.0878, 0.2182, 0.6205], ["O", "8f", 0.1844, 0.4393, 0.9018]], "relaxed_in": "r²SCAN", "starting_structure": "a calculated one from the Alexandria database"}, "ground_state": {"method": "r²SCAN", "program": "dft", "energy_above_hull_meV_per_atom": 27, "band_gap_eV": 2.61, "magnetic_order": "none"}, "notes_on_the_results": {"notes": ["The gap with spin–orbit coupling is HSE06's, less the 0.05 eV that the coupling takes from the gap in r²SCAN on this structure."]}, "run_times": {"this_property": ["HSE06 single point with band energies (16 atoms, 45 k-points, bands at 5 k-points): 28 s on 16 vCPUs (AMD EPYC).", "r²SCAN+SOC single point with band energies (16 atoms, 45 k-points, with a search for the band edges over many further k-points): 17 s on 16 vCPUs (AMD EPYC).", "Together these used 12 vCPU-minutes.", "Of these, the runs added for a study of the band edges with spin–orbit coupling (methods run: r²SCAN+SOC) used 4.5 vCPU-minutes.", "A calculation may also rest on runs that weren't added for it."]}}